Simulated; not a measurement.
{"formula": "Tl2GeOS2", "space_group": "P-1", "property": "effective masses", "method": {"name": "r²SCAN+rVV10 without spin–orbit coupling or phonons, as the bare bands' conductivity masses, averaged over each edge's carriers at 300 K", "program": "The DFT code and BoltzTraP2 26.3.1", "known_error": "Without spin–orbit coupling, masses in compounds of Tl, Pb, Bi, Po or At can be far off, and in our tests on two lead chalcogenides were about four times the measured ones or more."}, "notes": ["A carrier's mass is the harmonic mean over directions.", "The distance to the next band is the least at one k-point, among the states within 0.1 eV of the edge.", "Spin–orbit coupling on its heavy atoms can change the masses markedly.", "Coordinates of k are in the reciprocal axes of the conventional cell.", "The remaining notes are on the crystal's structure and ground state.", "The gap in r²SCAN+rVV10 is typically 20 to 30% too narrow, by our tests.", "With spin–orbit coupling a gap in r²SCAN+rVV10 is usually too narrow, so it needn't be nearer the real one than the gap without."], "values": {"electron_mass_mₑ": 0.56, "electron_masses_by_direction_mₑ": {"at 24° from the normal to the ac plane": 0.32, "at 17° from a": 0.71, "at 22° from [1−1−1]": 1.2}, "electron_density_of_states_mass_mₑ": 1.6, "effective_density_of_conduction_states_at_300_K_per_cm3": 5.1e+19, "conduction_bottom_at": "near k = (0.61, 0.27, 0.1)", "distance_to_the_next_conduction_band_eV": 0.14, "hole_mass_mₑ": 1.1, "hole_masses_by_direction_mₑ": {"at 3° from the normal to the bc plane": 0.77, "at 5° from [011]": 1.2, "along [01−1]": 1.9}, "hole_density_of_states_mass_mₑ": 1.2, "effective_density_of_valence_states_at_300_K_per_cm3": 3.4e+19, "valence_top_at": "zone-boundary point k = (0.5, 0.5, 0)", "distance_to_the_next_valence_band_eV": 0.18}, "structure": {"cell": {"a": 6.617, "b": 6.961, "c": 7.521, "alpha": 85.87, "beta": 69.59, "gamma": 63.7}, "sites": [["Tl", "2i", 0.103, 0.0749, 0.1549], ["Tl", "2i", 0.2286, 0.3368, 0.6719], ["Ge", "2i", 0.421, 0.4616, 0.1794], ["O", "2i", 0.2975, 0.546, 0.9885], ["S", "2i", 0.2484, 0.7163, 0.4074], ["S", "2i", 0.5391, 0.854, 0.7408]], "relaxed_in": "r²SCAN+rVV10", "starting_structure": "a calculated one from the Open Quantum Materials Database"}, "ground_state": {"method": "r²SCAN+rVV10", "program": "dft", "energy_above_hull_meV_per_atom": 58, "magnetic_order": "none"}, "run_times": {"this_property": ["r²SCAN+rVV10 single point with band energies, 5 runs (12 atoms, 48 k-points): from 15 s (bands at 106 k-points) to 26 s (bands at 320 k-points) on 16 vCPUs (Intel Xeon), summing to 94 s.", "r²SCAN+rVV10 single point with band energies (12 atoms, 48 k-points, bands at 1 k-point): 9 s on 4 vCPUs (AMD EPYC).", "BoltzTraP2, band interpolation and Boltzmann transport (12 atoms, 6 bands, 605 irreducible k-points): 13 s on 4 vCPUs (AMD EPYC).", "Together these used 27 vCPU-minutes."]}}